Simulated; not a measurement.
{"formula": "RbCdSbBr6", "space_group": "P312", "property": "effective masses", "method": {"name": "r²SCAN+rVV10 without spin–orbit coupling or phonons, as the bare bands' conductivity masses, averaged over each edge's carriers at 300 K", "program": "The DFT code and BoltzTraP2 26.3.1", "known_error": "We have no test on bands as narrow as its holes', whose masses depend strongly on the functional, and whose real carriers often hop as small polarons, while in our tests the electrons' masses of 12 semiconductors were 8% off HSE06's."}, "notes": ["A carrier's mass is the harmonic mean over directions.", "The distance to the next band is the least at one k-point, among the states within 0.1 eV of the edge.", "Spin–orbit coupling on its heavy atoms can change the masses markedly.", "Coordinates of k are in the reciprocal axes of the conventional cell.", "The remaining notes are on the crystal's structure and ground state.", "The gap of a halide in r²SCAN+rVV10 is typically 25 to 35% too narrow, by our tests.", "With spin–orbit coupling a gap in r²SCAN+rVV10 is usually too narrow, so it needn't be nearer the real one than the gap without."], "values": {"electron_mass_mₑ": 1.1, "electron_masses_by_direction_mₑ": {"in the ab plane": 1.2, "along c": 0.96}, "electron_density_of_states_mass_mₑ": 1.7, "effective_density_of_conduction_states_at_300_K_per_cm3": 5.5e+19, "conduction_bottom_at": "near k = (0.67, −0.33, 0.22)", "distance_to_the_next_conduction_band_eV": 0.35, "hole_mass_mₑ": 9.7, "hole_masses_by_direction_mₑ": {"in the ab plane": 13, "along c": 6.5}, "hole_density_of_states_mass_mₑ": 11, "effective_density_of_valence_states_at_300_K_per_cm3": 9.2e+20, "valence_top_at": "near k = (0.67, −0.33, 0.22)", "distance_to_the_next_valence_band_eV": 0.72}, "structure": {"cell": {"a": 7.223, "c": 7.255}, "sites": [["Rb", "1a", 0, 0, 0], ["Cd", "1d", "1/3", "2/3", 0.5], ["Sb", "1f", "2/3", "1/3", 0.5], ["Br", "6l", 0.0042, 0.3768, 0.2754]], "relaxed_in": "r²SCAN+rVV10", "starting_structure": "a calculated one from the Alexandria database"}, "ground_state": {"method": "r²SCAN+rVV10", "program": "dft", "energy_above_hull_meV_per_atom": 44, "magnetic_order": "none"}, "run_times": {"this_property": ["r²SCAN+rVV10 single point with band energies (9 atoms, 4×4×4 k-mesh, bands at 33 k-points): 9 s on 4 vCPUs (AMD EPYC).", "r²SCAN+rVV10 single point with band energies, 4 runs (9 atoms, 4×4×4 k-mesh): from 12 s (bands at 127 k-points) to 28 s (bands at 320 k-points) on 16 vCPUs (Intel Xeon), summing to 83 s.", "BoltzTraP2, band interpolation and Boltzmann transport (9 atoms, 4 bands, 306 irreducible k-points): 4 s on 4 vCPUs (AMD EPYC).", "Together these used 23 vCPU-minutes."]}}